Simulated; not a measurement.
{"formula": "La2PtCu", "space_group": "P2_1/m", "property": "electric field gradients and quadrupole couplings", "method": {"name": "r²SCAN", "program": "dft", "known_error": "These runs use's own PAW data, which differ from the ground state's."}, "notes": ["The gradients are for atoms at rest. Vzz is the tensor's principal value of largest size. A coupling is the size of eQVzz/h, for the isotope's tabulated quadrupole moment Q (Stone, IAEA, INDC(NDS)-0833, 2021). A site's number counts its element's sites in the structure's order.", "Spin–orbit coupling is left out, which can move the gradients at and beside Pt. In our tests it moved some heavy elements' by next to nothing, and Bi's in Bi₂Se₃ by over half.", "We haven't compared a gradient at Pt with measurement, so the known error doesn't cover it."], "caution": "Some of these results are doubtful; see the notes after them.", "values": {"sites": {"La1": {"Vzz_1e21_V_per_m2": 2.93, "asymmetry": 0.28, "isotope": "139La", "quadrupole_coupling_size_MHz": 14.6, "highest_NQR_line_MHz": 3.1}, "La2": {"Vzz_1e21_V_per_m2": 4.42, "asymmetry": 0.58, "isotope": "139La", "quadrupole_coupling_size_MHz": 22.0, "highest_NQR_line_MHz": 4.55}, "Pt": {"Vzz_1e21_V_per_m2": 19.0, "asymmetry": 0.26, "Vzz_axis": "along c"}, "Cu": {"Vzz_1e21_V_per_m2": 4.39, "asymmetry": 0.08, "isotope": "63Cu", "quadrupole_coupling_size_MHz": 23.4, "highest_NQR_line_MHz": 11.7}}}, "structure": {"cell": {"a": 5.942, "b": 4.548, "c": 7.94, "beta": 109.74}, "sites": [["La", "2e", 0.2278, 0.25, 0.4355], ["La", "2e", 0.2319, 0.25, 0.9298], ["Pt", "2e", 0.6599, 0.25, 0.2889], ["Cu", "2e", 0.6519, 0.25, 0.7882]], "relaxed_in": "r²SCAN", "starting_structure": "a calculated one from the Alexandria database"}, "ground_state": {"method": "r²SCAN", "program": "dft", "energy_above_hull_meV_per_atom": 10, "magnetic_order": "none"}, "notes_on_the_results": {"notes": ["By Löwdin's projections in the DFT code, Pt's d orbitals hold 8.98 electrons, and dxy + dx²−y² − (dxz + dyz)/2 − dz² is −0.01, with z along the axis of Vzz. These counts move charge from anions to cations, so they compare only between sites with like neighbours, and to about 0.03 electron. A positive imbalance makes Vzz more positive, but uneven p orbitals, which aren't counted, often outweigh it.", "The gradient at Pt is what is left of large parts that cancel.", "At La1, La2 and Cu, a coarser mesh of k-points may change the gradient by up to a quarter, or by 0.04 × 10²¹ V/m² where it is small.", "The remaining notes are on the crystal's structure and ground state.", "Learned potentials relaxed some other structures of this formula and put them higher, and DFT didn't calculate them, so one may still be lower."]}, "run_times": {"this_property": ["r²SCAN single point with electric field gradients (8 atoms, 1,944 k-points): 89 s on 16 vCPUs (Intel Xeon).", "r²SCAN single point with electric field gradients on a coarser k-mesh as a check (8 atoms, 882 k-points): 1.9 min on 4 vCPUs (Intel Xeon).", "r²SCAN single point (8 atoms, 490 k-points): 21 s on 16 vCPUs (AMD EPYC).", "Together these used 37 vCPU-minutes."]}}